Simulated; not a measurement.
{"formula": "CaU(PO4)2", "space_group": "Pnma", "property": "electric field gradients and quadrupole couplings", "method": {"name": "r²SCAN+U (U = 1 eV on uranium)", "program": "dft", "known_error": "In our tests on 74 crystals, none a known magnet or with a U, 83 quadrupole couplings lay typically 10% from the measured ones, but small ones can be far off, and in four salts with nearly degenerate d orbitals Fe's Mössbauer splittings were mostly 1.6 to 3 times too large."}, "notes": ["The gradients are for atoms at rest. Vzz is the tensor's principal value of largest size. A coupling is the size of eQVzz/h, for the isotope's tabulated quadrupole moment Q (Stone, IAEA, INDC(NDS)-0833, 2021). A site's number counts its element's sites in the structure's order.", "Spin–orbit coupling is left out, which can move the gradients at and beside U. In our tests it moved some heavy elements' by next to nothing, and Bi's in Bi₂Se₃ by over half.", "The gradients are those of the magnetic state, whose order, uneven filling of the orbitals or slight distortion can give a site a gradient or an asymmetry that the structure's symmetry forbids. Where it makes a site's atoms differ, the largest is given. An NQR line leaves out the hyperfine field of that order, which would split it.", "The remaining notes are on the crystal's structure and ground state.", "The ground state's moments on uranium are the spins alone, without the orbital moments that spin–orbit coupling brings. The real moments on uranium, and their order, may be quite different, or they may vanish.", "In our tests on UO₂, CeO₂ and CeF₃, the gap in r²SCAN+U was about 1 to 3 eV too narrow (against the measured gaps in Chen and Kaltsoyannis, J. Phys. Chem. C 126, 11426, 2022; Lukens et al., Chemical Science, 2023; and Itoh et al., Journal of Luminescence, 2009).", "With spin–orbit coupling a gap in r²SCAN+U is usually too narrow, so it needn't be nearer the real one than the gap without.", "r²SCAN+U can choose the wrong magnetic order, or give one to a crystal that really has none."], "caution": "Some of these results are doubtful; see the notes after them.", "values": {"sites": {"Ca": {"Vzz_1e21_V_per_m2": 2.08, "asymmetry": 0.35, "isotope": "43Ca", "quadrupole_coupling_size_MHz": 2.06, "highest_NQR_line_MHz": 0.435}, "U": {"Vzz_1e21_V_per_m2": null}, "P1": {"Vzz_1e21_V_per_m2": 0.34, "asymmetry": 0.96}, "P2": {"Vzz_1e21_V_per_m2": -1.2, "asymmetry": 0.53}, "O1": {"Vzz_1e21_V_per_m2": 8.17, "asymmetry": 0.29, "Vzz_axis": "towards a neighbouring P", "isotope": "17O", "quadrupole_coupling_size_MHz": 5.06, "highest_NQR_line_MHz": 1.49}, "O2": {"Vzz_1e21_V_per_m2": 9.5, "asymmetry": 0.13, "Vzz_axis": "towards a neighbouring P", "isotope": "17O", "quadrupole_coupling_size_MHz": 5.88, "highest_NQR_line_MHz": 1.76}, "O3": {"Vzz_1e21_V_per_m2": 8.42, "asymmetry": 0.19, "Vzz_axis": "towards a neighbouring P", "isotope": "17O", "quadrupole_coupling_size_MHz": 5.21, "highest_NQR_line_MHz": 1.55}, "O4": {"Vzz_1e21_V_per_m2": 7.01, "asymmetry": 0.46, "Vzz_axis": "towards a neighbouring P", "isotope": "17O", "quadrupole_coupling_size_MHz": 4.34, "highest_NQR_line_MHz": 1.25}, "O5": {"Vzz_1e21_V_per_m2": 9.42, "asymmetry": 0.13, "Vzz_axis": "towards a neighbouring P", "isotope": "17O", "quadrupole_coupling_size_MHz": 5.83, "highest_NQR_line_MHz": 1.74}, "O6": {"Vzz_1e21_V_per_m2": 7.97, "asymmetry": 0.22, "Vzz_axis": "towards a neighbouring P", "isotope": "17O", "quadrupole_coupling_size_MHz": 4.93, "highest_NQR_line_MHz": 1.47}}}, "structure": {"cell": {"a": 13.954, "b": 6.97, "c": 6.156}, "sites": [["Ca", "4c", 0.1193, 0.25, 0.1063], ["U", "4c", 0.3727, 0.25, 0.8713], ["P", "4c", 0.1287, 0.25, 0.6015], ["P", "4c", 0.3714, 0.25, 0.3711], ["O", "4c", 0.034, 0.25, 0.7302], ["O", "4c", 0.2099, 0.25, 0.7699], ["O", "4c", 0.2876, 0.25, 0.208], ["O", "4c", 0.4611, 0.25, 0.2254], ["O", "8d", 0.1329, 0.0733, 0.4512], ["O", "8d", 0.1295, 0.5775, 0.0285]], "relaxed_in": "r²SCAN+U (U = 1 eV on uranium)", "starting_structure": "a measured one from the Crystallography Open Database"}, "ground_state": {"method": "r²SCAN+U", "program": "dft", "energy_above_hull_meV_per_atom": 0, "magnetic_order": "ferromagnetic", "kind_of_order_is_decided_in_this_method": false}, "notes_on_the_results": {"notes": ["In 10²¹ V/m², Vzz comes out as −31.8 (asymmetry 0.26) at U. That isn't given as a value, since the f shell may be partly filled, and this calculation can't be relied on for which of its orbitals are filled.", "By Löwdin's projections, O2's p orbital along the axis of Vzz holds 1.53 electrons, and the two across it 1.76 each on average; O3's p orbital along the axis of Vzz holds 1.55 electrons, and the two across it 1.75 each on average; O5's p orbital along the axis of Vzz holds 1.53 electrons, and the two across it 1.76 each on average. These counts move charge from anions to cations, so they compare only between sites with like neighbours, and to about 0.03 electron. In our tests such counts followed large changes of a gradient, but not always those of about 10%.", "Where the asymmetry is near 1, Vzz's sign and axis say little.", "The remaining notes are on the crystal's structure and ground state.", "Learned potentials relaxed some other structures of this formula and put them higher, and DFT didn't calculate them, so one may still be lower.", "The magnetic order is undecided, since the lowest states are too close to rank with confidence.", "The electrons with a U may settle in several states, and this is the lowest that a search found in this cell.", "The ground state's band edges weren't searched for again with spin–orbit coupling, so its gap with that may be too wide."]}, "run_times": {"this_property": ["r²SCAN+U single point with electric field gradients (48 atoms, 64 k-points, spin-polarised): 1.9 min on 16 vCPUs (AMD EPYC).", "r²SCAN+U single point (48 atoms, 64 k-points, spin-polarised): 2.2 min on 16 vCPUs (AMD EPYC).", "Together these used 65 vCPU-minutes."]}}